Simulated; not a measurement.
{"series": "Responses to fields and strains: ZrO2 with 2 X on cation sites and 2 Ta on cation sites, in a cell of 32 formula units, stress-free", "what_changes": "the element X", "about": "These values are gathered from the members' own records, and the series may have further members that aren't given here. A pair of members is compared in the methods that have both. The methods disagree on it if two put it in opposite orders, each by more than any stated margin, and it's otherwise too close to tell if one is within that margin. Signs are counted likewise. A percentage is null where the mean size is within the margin. Agreement between methods doesn't show that they're right.", "quantities": [{"quantity": "the polar phase's mean static permittivity", "methods_and_checks": ["DFT, for one domain at 0 K, from structures that the learned potential PET-MAD proposed. Each functional has its own relaxations. Against measurements, the static permittivity of stress-free cells in r²SCAN+rVV10 had errors of −31 to +145% (8 values) in HfO2 and its alloys and −11 to +27% (6 values) in ZrO2 and its alloys."], "members": [{"member": "Al", "r²SCAN+rVV10": 26.0, "r²SCAN": 27.4, "PBEsol": 27.0, "LDA": 25.1, "HSE06": 26.6}, {"member": "Ga", "r²SCAN+rVV10": 26.0, "r²SCAN": 27.3, "PBEsol": 27.3, "LDA": 25.4, "HSE06": 26.4}, {"member": "In", "r²SCAN+rVV10": 25.0, "r²SCAN": 25.9, "PBEsol": 26.4, "LDA": 24.5, "HSE06": 24.9}, {"member": "Sc", "r²SCAN+rVV10": 25.2, "r²SCAN": 26.1, "PBEsol": 26.6, "LDA": 24.7, "HSE06": 25.0}, {"member": "Y", "r²SCAN+rVV10": 25.4, "r²SCAN": 26.3, "PBEsol": 26.7, "LDA": 24.8, "HSE06": 25.2}, {"member": "La", "r²SCAN+rVV10": 26.9, "r²SCAN": 28.0, "PBEsol": 28.3, "LDA": 26.3, "HSE06": 26.9}, {"member": "Gd", "r²SCAN+rVV10": 25.7, "r²SCAN": 26.6, "PBEsol": 27.0, "LDA": 25.1, "HSE06": 25.6}, {"member": "Lu", "r²SCAN+rVV10": 25.0, "r²SCAN": 25.9, "PBEsol": 26.4, "LDA": 24.5, "HSE06": 24.9}], "agreement": {"margin": 0.3, "all methods": {"on_each_member's_sign": {"agree": 8, "disagree": 0}, "on_each_pair's_order": {"agree": 16, "disagree": 0, "too_close_to_tell": 12}}, "r²SCAN against r²SCAN+rVV10": {"on_each_member's_sign": {"agree": 8, "disagree": 0}, "on_each_pair's_order": {"agree": 20, "disagree": 0, "too_close_to_tell": 8}, "mean_difference": 1.04, "mean_absolute_difference_as_percent_of_the_mean_size": 4.0, "mean_absolute_difference_in_changes_between_members_as_percent_of_their_mean_size": 29.0}, "PBEsol against r²SCAN+rVV10": {"on_each_member's_sign": {"agree": 8, "disagree": 0}, "on_each_pair's_order": {"agree": 17, "disagree": 0, "too_close_to_tell": 11}, "mean_difference": 1.31, "mean_absolute_difference_as_percent_of_the_mean_size": 5.1, "mean_absolute_difference_in_changes_between_members_as_percent_of_their_mean_size": 17.6}, "LDA against r²SCAN+rVV10": {"on_each_member's_sign": {"agree": 8, "disagree": 0}, "on_each_pair's_order": {"agree": 17, "disagree": 0, "too_close_to_tell": 11}, "mean_difference": -0.6, "mean_absolute_difference_as_percent_of_the_mean_size": 2.3, "mean_absolute_difference_in_changes_between_members_as_percent_of_their_mean_size": 17.1}, "HSE06 against r²SCAN+rVV10": {"on_each_member's_sign": {"agree": 8, "disagree": 0}, "on_each_pair's_order": {"agree": 17, "disagree": 0, "too_close_to_tell": 11}, "mean_difference": 0.0375, "mean_absolute_difference_as_percent_of_the_mean_size": 0.8, "mean_absolute_difference_in_changes_between_members_as_percent_of_their_mean_size": 42.4}}}, {"quantity": "the polar phase's e33, in C/m²", "methods_and_checks": ["DFT, for one domain at 0 K, from structures that the learned potential PET-MAD proposed. Each functional has its own relaxations. Signs are for an axis along the polarisation, as counted from the fluorite structure. This quantity wasn't checked against measurements in HfO2 or ZrO2."], "members": [{"member": "Al", "r²SCAN+rVV10": -1.88, "r²SCAN": -1.88, "PBEsol": -1.74, "LDA": -1.89, "HSE06": -1.89}, {"member": "Ga", "r²SCAN+rVV10": -1.88, "r²SCAN": -1.81, "PBEsol": -1.74, "LDA": -1.91, "HSE06": -1.78}, {"member": "In", "r²SCAN+rVV10": -1.69, "r²SCAN": -1.56, "PBEsol": -1.59, "LDA": -1.77, "HSE06": -1.51}, {"member": "Sc", "r²SCAN+rVV10": -1.64, "r²SCAN": -1.49, "PBEsol": -1.54, "LDA": -1.74, "HSE06": -1.43}, {"member": "Y", "r²SCAN+rVV10": -1.7, "r²SCAN": -1.53, "PBEsol": -1.57, "LDA": -1.79, "HSE06": -1.43}, {"member": "La", "r²SCAN+rVV10": -1.92, "r²SCAN": -1.72, "PBEsol": -1.76, "LDA": -2.0, "HSE06": -1.59}, {"member": "Gd", "r²SCAN+rVV10": -1.76, "r²SCAN": -1.59, "PBEsol": -1.62, "LDA": -1.84, "HSE06": -1.49}, {"member": "Lu", "r²SCAN+rVV10": -1.63, "r²SCAN": -1.47, "PBEsol": -1.52, "LDA": -1.72, "HSE06": -1.4}], "agreement": {"margin": 0.015, "all methods": {"on_each_member's_sign": {"agree": 8, "disagree": 0}, "on_each_pair's_order": {"agree": 21, "disagree": 5, "too_close_to_tell": 2}}, "r²SCAN against r²SCAN+rVV10": {"on_each_member's_sign": {"agree": 8, "disagree": 0}, "on_each_pair's_order": {"agree": 23, "disagree": 2, "too_close_to_tell": 3}, "mean_difference": 0.131, "mean_absolute_difference_as_percent_of_the_mean_size": 7.4, "mean_absolute_difference_in_changes_between_members_as_percent_of_their_mean_size": 52.6}, "PBEsol against r²SCAN+rVV10": {"on_each_member's_sign": {"agree": 8, "disagree": 0}, "on_each_pair's_order": {"agree": 25, "disagree": 0, "too_close_to_tell": 3}, "mean_difference": 0.127, "mean_absolute_difference_as_percent_of_the_mean_size": 7.2, "mean_absolute_difference_in_changes_between_members_as_percent_of_their_mean_size": 18.7}, "LDA against r²SCAN+rVV10": {"on_each_member's_sign": {"agree": 8, "disagree": 0}, "on_each_pair's_order": {"agree": 25, "disagree": 0, "too_close_to_tell": 3}, "mean_difference": -0.07, "mean_absolute_difference_as_percent_of_the_mean_size": 4.0, "mean_absolute_difference_in_changes_between_members_as_percent_of_their_mean_size": 24.9}, "HSE06 against r²SCAN+rVV10": {"on_each_member's_sign": {"agree": 8, "disagree": 0}, "on_each_pair's_order": {"agree": 21, "disagree": 3, "too_close_to_tell": 4}, "mean_difference": 0.197, "mean_absolute_difference_as_percent_of_the_mean_size": 11.3, "mean_absolute_difference_in_changes_between_members_as_percent_of_their_mean_size": 91.2}}}, {"quantity": "the polar phase's d33 with its plane clamped, in pm/V", "methods_and_checks": ["DFT, for one domain at 0 K, from structures that the learned potential PET-MAD proposed. Each functional has its own relaxations. Signs are for an axis along the polarisation, as counted from the fluorite structure. This quantity wasn't checked against measurements in HfO2 or ZrO2."], "members": [{"member": "Al", "r²SCAN+rVV10": -4.98, "r²SCAN": -5.07, "PBEsol": -4.76, "LDA": -4.98, "HSE06": -5.04}, {"member": "Ga", "r²SCAN+rVV10": -4.98, "r²SCAN": -4.86, "PBEsol": -4.76, "LDA": -5.07, "HSE06": -4.65}, {"member": "In", "r²SCAN+rVV10": -4.58, "r²SCAN": -4.18, "PBEsol": -4.45, "LDA": -4.83, "HSE06": -3.89}, {"member": "Sc", "r²SCAN+rVV10": -4.38, "r²SCAN": -3.95, "PBEsol": -4.24, "LDA": -4.65, "HSE06": -3.64}, {"member": "Y", "r²SCAN+rVV10": -4.65, "r²SCAN": -4.13, "PBEsol": -4.43, "LDA": -4.91, "HSE06": -3.71}, {"member": "La", "r²SCAN+rVV10": -5.57, "r²SCAN": -4.89, "PBEsol": -5.19, "LDA": -5.8, "HSE06": -4.3}, {"member": "Gd", "r²SCAN+rVV10": -4.91, "r²SCAN": -4.35, "PBEsol": -4.64, "LDA": -5.14, "HSE06": -3.9}, {"member": "Lu", "r²SCAN+rVV10": -4.42, "r²SCAN": -3.93, "PBEsol": -4.23, "LDA": -4.67, "HSE06": -3.59}], "agreement": {"margin": 0.05, "all methods": {"on_each_member's_sign": {"agree": 8, "disagree": 0}, "on_each_pair's_order": {"agree": 20, "disagree": 6, "too_close_to_tell": 2}}, "r²SCAN against r²SCAN+rVV10": {"on_each_member's_sign": {"agree": 8, "disagree": 0}, "on_each_pair's_order": {"agree": 23, "disagree": 1, "too_close_to_tell": 4}, "mean_difference": 0.389, "mean_absolute_difference_as_percent_of_the_mean_size": 8.6, "mean_absolute_difference_in_changes_between_members_as_percent_of_their_mean_size": 63.6}, "PBEsol against r²SCAN+rVV10": {"on_each_member's_sign": {"agree": 8, "disagree": 0}, "on_each_pair's_order": {"agree": 25, "disagree": 0, "too_close_to_tell": 3}, "mean_difference": 0.221, "mean_absolute_difference_as_percent_of_the_mean_size": 4.6, "mean_absolute_difference_in_changes_between_members_as_percent_of_their_mean_size": 19.8}, "LDA against r²SCAN+rVV10": {"on_each_member's_sign": {"agree": 8, "disagree": 0}, "on_each_pair's_order": {"agree": 24, "disagree": 2, "too_close_to_tell": 2}, "mean_difference": -0.197, "mean_absolute_difference_as_percent_of_the_mean_size": 4.1, "mean_absolute_difference_in_changes_between_members_as_percent_of_their_mean_size": 22.4}, "HSE06 against r²SCAN+rVV10": {"on_each_member's_sign": {"agree": 8, "disagree": 0}, "on_each_pair's_order": {"agree": 22, "disagree": 3, "too_close_to_tell": 3}, "mean_difference": 0.719, "mean_absolute_difference_as_percent_of_the_mean_size": 15.3, "mean_absolute_difference_in_changes_between_members_as_percent_of_their_mean_size": 107.6}}}, {"quantity": "the tetragonal phase's mean static permittivity", "methods_and_checks": ["DFT, for one domain at 0 K, from structures that the learned potential PET-MAD proposed. Each functional has its own relaxations. Against measurements, the static permittivity of stress-free cells in r²SCAN+rVV10 had errors of −31 to +145% (8 values) in HfO2 and its alloys and −11 to +27% (6 values) in ZrO2 and its alloys."], "members": [{"member": "Al", "note": "In r²SCAN+rVV10, r²SCAN, PBEsol and HSE06 the tetragonal cell has distorted with the cell's own period, and only 39 to 75% of the Hf and Zr that could have eight bonds keep them. That can halve its permittivity. The other methods are in a less distorted form. In r²SCAN+rVV10 the tetragonal cell would deform if it were wholly free, so its permittivity is only that of a held cell. The other methods weren't tested for that.", "PBEsol": 99.0, "LDA": 45.5, "HSE06": 27.9}, {"member": "Ga", "note": "In r²SCAN and HSE06 the tetragonal cell has distorted with the cell's own period, and only 71 to 75% of the Hf and Zr that could have eight bonds keep them. That can halve its permittivity. The other methods are in a less distorted form. In r²SCAN+rVV10 the tetragonal cell would deform if it were wholly free, so its permittivity is only that of a held cell. The other methods weren't tested for that.", "PBEsol": 55.1, "LDA": 45.5, "HSE06": 52.6}, {"member": "In", "r²SCAN+rVV10": 57.4, "r²SCAN": 68.3, "PBEsol": 62.6, "LDA": 49.0, "HSE06": 64.6}, {"member": "Sc", "r²SCAN+rVV10": 52.8, "r²SCAN": 60.5, "PBEsol": 56.7, "LDA": 49.0, "HSE06": 56.8}, {"member": "Y", "r²SCAN+rVV10": 47.1, "r²SCAN": 54.2, "PBEsol": 52.2, "LDA": 44.5, "HSE06": 51.8}, {"member": "La", "r²SCAN+rVV10": 47.9, "r²SCAN": 65.9, "PBEsol": 49.8, "LDA": 45.2, "HSE06": 49.6}, {"member": "Gd", "r²SCAN+rVV10": 46.4, "r²SCAN": 58.1, "PBEsol": 50.6, "LDA": 46.9, "HSE06": 63.6}, {"member": "Lu", "r²SCAN+rVV10": 51.2, "r²SCAN": 57.0, "PBEsol": 58.1, "LDA": 45.2, "HSE06": 53.5}]}, {"quantity": "the monoclinic phase's mean static permittivity", "methods_and_checks": ["DFT, for one domain at 0 K, from structures that the learned potential PET-MAD proposed. Each functional has its own relaxations. Against measurements, the static permittivity of stress-free cells in r²SCAN+rVV10 had errors of −31 to +145% (8 values) in HfO2 and its alloys and −11 to +27% (6 values) in ZrO2 and its alloys."], "members": [{"member": "Al", "r²SCAN+rVV10": 19.9, "r²SCAN": 20.3, "PBEsol": 20.8, "LDA": 19.7, "HSE06": 19.5}, {"member": "Ga", "r²SCAN+rVV10": 20.2, "r²SCAN": 20.5, "PBEsol": 21.1, "LDA": 20.1, "HSE06": 19.8}, {"member": "In", "r²SCAN+rVV10": 20.1, "r²SCAN": 20.5, "PBEsol": 21.0, "LDA": 19.8, "HSE06": 19.7}, {"member": "Sc", "r²SCAN+rVV10": 20.1, "r²SCAN": 20.4, "PBEsol": 20.9, "LDA": 19.8, "HSE06": 19.5}, {"member": "Y", "r²SCAN+rVV10": 20.2, "r²SCAN": 20.5, "PBEsol": 21.0, "LDA": 19.8, "HSE06": 19.7}, {"member": "La", "r²SCAN+rVV10": 21.3, "r²SCAN": 21.9, "PBEsol": 22.1, "LDA": 20.7, "HSE06": 21.0}, {"member": "Gd", "r²SCAN+rVV10": 20.4, "r²SCAN": 20.7, "PBEsol": 21.2, "LDA": 20.0, "HSE06": 19.9}, {"member": "Lu", "r²SCAN+rVV10": 20.0, "r²SCAN": 20.3, "PBEsol": 20.8, "LDA": 19.7, "HSE06": 19.5}], "agreement": {"margin": 0.2, "all methods": {"on_each_member's_sign": {"agree": 8, "disagree": 0}, "on_each_pair's_order": {"agree": 9, "disagree": 0, "too_close_to_tell": 19}}, "r²SCAN against r²SCAN+rVV10": {"on_each_member's_sign": {"agree": 8, "disagree": 0}, "on_each_pair's_order": {"agree": 10, "disagree": 0, "too_close_to_tell": 18}, "mean_difference": 0.362, "mean_absolute_difference_as_percent_of_the_mean_size": 1.8, "mean_absolute_difference_in_changes_between_members_as_percent_of_their_mean_size": 23.8}, "PBEsol against r²SCAN+rVV10": {"on_each_member's_sign": {"agree": 8, "disagree": 0}, "on_each_pair's_order": {"agree": 11, "disagree": 0, "too_close_to_tell": 17}, "mean_difference": 0.838, "mean_absolute_difference_as_percent_of_the_mean_size": 4.1, "mean_absolute_difference_in_changes_between_members_as_percent_of_their_mean_size": 12.3}, "LDA against r²SCAN+rVV10": {"on_each_member's_sign": {"agree": 8, "disagree": 0}, "on_each_pair's_order": {"agree": 10, "disagree": 0, "too_close_to_tell": 18}, "mean_difference": -0.325, "mean_absolute_difference_as_percent_of_the_mean_size": 1.6, "mean_absolute_difference_in_changes_between_members_as_percent_of_their_mean_size": 39.3}, "HSE06 against r²SCAN+rVV10": {"on_each_member's_sign": {"agree": 8, "disagree": 0}, "on_each_pair's_order": {"agree": 11, "disagree": 0, "too_close_to_tell": 17}, "mean_difference": -0.45, "mean_absolute_difference_as_percent_of_the_mean_size": 2.2, "mean_absolute_difference_in_changes_between_members_as_percent_of_their_mean_size": 24.6}}}]}